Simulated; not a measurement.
{"material": "amorphous SiO₂/largely crystalline HfO₂ with an oxide layer of 50% Dy and 50% Gd", "family": "dipole layers between amorphous silica and largely crystalline hafnia", "design": {"dopant": "Dy", "codopant": "Gd", "share": 50}, "added_cations_1e14_per_cm2": {"Dy": 3.63, "Gd": 3.63}, "method": "Learned potentials made this structure. NEP89 quenched the two films, and PET-MAD relaxed them, and then, with every mass set to 25 u, melted the middle of the stack at 5000 K, held it at 3200 K for 4.5 ps, cooled it to 1400 K in 9 ps and then to 100 K, and relaxed it. r²SCAN in VASP at 420 eV (PAW, Γ point, dipole correction) then relaxed it for up to 12 steps, towards 0.12 eV/Å. Atoms tagged 0 stayed where the potentials put them, and those tagged 2 moved as one body. A threshold shift is the vacuum step of a blank, which is the same stack with a layer of HfO₂, less this stack's. The learned potential is poor for open 4f shells, so it melted Y in place of Dy, and only the DFT relaxation tells the two apart. There Dy is trivalent, with its 4f electrons held in the core, so their levels are left out of the gap. The learned potential is poor for open 4f shells, so it melted Y in place of Gd, and only the DFT relaxation tells the two apart. There Gd is trivalent, with its 4f electrons held in the core, so their levels are left out of the gap. Our DFT code has no PAW file of Eu, Gd or Yb with 4f in the core, so VASP calculated these cells. The undoped ones are our DFT code's.", "check_against_measurements": "This method missed its check: for six elements, differences between mean shifts were 0.32 V off, where 0.25 was allowed and predicting no change gives 0.44. That supports a large change's direction, and not its size. The other quantities are unchecked. Measured with Dy alone, in other stacks: about −0.25 V from a 1 nm cap, of which an unknown share reached the interface (Van Elshocht et al., Journal of Vacuum Science and Technology B 27, 209, 2009). Measured with Gd alone, in other stacks: about −0.35 V from a cap of unknown dose, though +0.11 V without the gate's silicon overlayer (Caraveo-Frescas et al., Applied Physics Letters, 2012).", "limits": "There is no silicon channel, gate metal or fixed charge, and the layer was put at the interface by hand. The potentials have no explicit long-range electrostatics. PET-MAD's energies favour large dipoles more than r²SCAN's do, so it probably exaggerates differences between layers. The slab's free faces can set its gap. The melt's height is fixed by an assumed volume for each oxide, which the added thickness mostly repeats.", "note": "This is one small glass. Its step scatters from glass to glass by 0.6 to 1.2 V, depending on the layer, so only the mean of many is a prediction. A state's shares are of its weight inside VASP's PAW spheres, and another division would give other shares.", "caution": "Some of these results are doubtful; see the notes after them.", "zero_of_the_shifts": "The blank only adds HfO₂ to HfO₂, which should shift nothing, yet its vacuum step lies 0.26 ± 0.05 V from that of the stack with no layer, for an unknown cause. So the zero of these shifts is unsure by about that much, and those from the blank were mostly more negative than the measured ones.", "threshold_shift_of_all_cells_V": {"mean": -0.397, "standard_error": 0.07, "cells": 128, "mean_from_the_stack_with_no_layer": -0.133}, "r2SCAN": {"vacuum_step_hafnia_less_silica_eV": -2.044, "slab_gap_eV": 4.019, "highest_filled_state_shares": {"O": 0.88, "Si": 0.0, "Hf": 0.03, "Gd": 0.04, "Dy": 0.05}, "lowest_empty_state_shares": {"O": 0.15, "Si": 0.0, "Hf": 0.85, "Gd": 0.0, "Dy": 0.0}, "threshold_shift_V": 0.417, "largest_force_left_eV_per_angstrom": 0.119, "dopants": {"Dy": {"effective_coordination_number": 4.97, "oxygen_bond_angstrom": 2.237, "share_of_its_oxygens_on_Si": 0.53, "share_of_its_oxygens_on_Hf": 0.53}, "Gd": {"effective_coordination_number": 5.83, "oxygen_bond_angstrom": 2.307, "share_of_its_oxygens_on_Si": 0.32, "share_of_its_oxygens_on_Hf": 0.77}}, "Si_O_Si_bridges": 42, "oxygens_on_one_Si": 12, "O_O_bonds": 0}, "structure_from_the_learned_potentials": {"cell_angstrom": [10.5, 10.5, 29.0], "elements": "O O O Si O Si Si Si O O O O O O Si O Si Si O O O O O O Si O Si O O Si Si Si O Si O O O Si Si O O O O O O O O Si O O O Si O Si O O O O O O Si O Si O Si O Si O Si O Si O O O O O O O Hf O O O O O O Hf Hf Hf O Hf O Hf O O Hf O O O O O O O O O O Hf O O Hf O O O O Hf O Hf Hf O O O O Hf O Hf O O Hf O O O Hf Hf O O Hf Hf Hf Hf O Hf Hf O O Hf O Gd O Dy O O Gd O O O Gd O O O Gd O O Dy Dy Dy", "tags": "10100011111111100111100011000101010111110011101110101110000000100111000011211211212212221111122212121121122211221111222221211221111121222221222111111111111111111111", "positions_angstrom": [[5.907, 7.623, 11.297], [4.009, 0.845, 5.649], [0.749, 0.35, 11.978], [4.506, 9.771, 5.764], [3.148, 3.468, 6.116], [2.521, 4.906, 6.713], [3.669, 5.041, 9.644], [8.605, 2.979, 9.127], [3.239, 0.698, 12.895], [0.015, 6.031, 10.689], [0.84, 9.369, 14.146], [8.727, 6.338, 12.508], [2.724, 5.986, 10.55], [3.309, 1.414, 16.236], [1.018, 2.968, 13.817], [4.399, 2.02, 8.009], [7.486, 9.611, 5.956], [3.824, 2.051, 9.618], [2.84, 3.729, 17.362], [2.58, 1.172, 10.25], [7.087, 2.355, 9.457], [7.993, 0.663, 5.814], [10.472, 0.589, 6.199], [8.596, 8.468, 5.541], [6.438, 1.039, 10.185], [7.736, 6.164, 10.108], [9.773, 7.464, 6.097], [3.448, 8.718, 5.053], [9.188, 4.302, 8.227], [2.154, 1.22, 11.833], [3.411, 1.947, 6.712], [9.045, 6.749, 10.923], [0.634, 7.739, 5.208], [0.109, 0.14, 13.456], [2.069, 1.305, 7.37], [1.121, 6.863, 14.706], [3.324, 8.421, 13.973], [7.536, 0.523, 13.092], [1.416, 6.878, 10.792], [9.109, 3.257, 10.64], [2.666, 6.396, 6.005], [0.243, 10.16, 8.594], [9.334, 8.25, 10.217], [3.327, 3.527, 9.996], [1.517, 7.588, 12.238], [9.349, 5.873, 6.024], [6.034, 10.111, 9.497], [1.748, 8.056, 13.77], [1.362, 8.024, 9.65], [8.902, 1.745, 8.092], [5.022, 1.663, 10.622], [9.834, 4.478, 6.738], [5.221, 5.317, 10.031], [3.379, 2.986, 16.006], [0.407, 1.519, 14.307], [1.863, 9.152, 6.893], [10.144, 7.732, 7.674], [6.03, 9.548, 5.183], [9.42, 3.087, 5.933], [0.948, 4.583, 6.887], [9.185, 1.55, 6.492], [3.348, 5.159, 8.07], [6.154, 6.649, 10.069], [7.209, 9.273, 7.518], [2.166, 7.961, 5.779], [7.313, 0.648, 11.503], [10.467, 8.591, 9.033], [4.001, 5.95, 16.646], [1.078, 0.036, 7.254], [4.611, 9.432, 7.362], [5.838, 8.989, 8.316], [5.655, 7.423, 8.705], [10.142, 5.009, 16.635], [1.236, 6.6, 18.039], [1.682, 4.34, 23.895], [5.845, 0.741, 16.136], [6.158, 9.563, 18.062], [4.121, 0.831, 23.945], [9.667, 0.679, 18.327], [6.138, 5.749, 18.068], [1.718, 2.594, 21.938], [3.93, 9.444, 16.639], [1.681, 0.84, 23.891], [6.934, 7.835, 23.895], [0.565, 0.822, 20.319], [5.559, 4.334, 22.421], [0.311, 4.337, 22.419], [8.227, 6.083, 23.519], [0.47, 4.449, 20.104], [6.894, 2.612, 19.685], [9.139, 7.884, 16.307], [1.906, 6.027, 19.869], [3.669, 9.267, 19.178], [4.124, 4.333, 23.945], [5.559, 0.832, 22.422], [9.372, 0.836, 23.947], [0.183, 2.508, 18.335], [1.72, 9.585, 21.937], [8.23, 1.029, 19.689], [9.375, 4.335, 23.945], [8.656, 0.666, 16.643], [8.219, 4.2, 20.071], [9.69, 2.588, 22.129], [0.646, 9.683, 18.135], [8.014, 3.085, 17.878], [8.225, 9.583, 23.521], [9.695, 9.588, 22.131], [4.442, 2.583, 22.132], [7.058, 9.725, 19.85], [3.736, 6.39, 19.292], [6.969, 6.086, 21.936], [9.693, 6.086, 22.126], [2.19, 3.499, 14.916], [4.45, 4.534, 18.527], [6.255, 7.813, 20.188], [9.544, 4.275, 18.45], [8.224, 2.585, 23.522], [4.444, 9.582, 22.129], [6.97, 9.58, 21.938], [6.934, 4.337, 23.892], [1.683, 7.834, 23.889], [4.458, 0.437, 17.891], [1.72, 6.082, 21.933], [5.688, 5.56, 15.436], [8.762, 9.196, 18.885], [4.444, 6.083, 22.129], [0.308, 0.839, 22.422], [2.974, 4.125, 19.906], [4.887, 3.526, 15.652], [5.705, 4.38, 20.266], [10.042, 7.841, 18.07], [1.674, 2.581, 19.75], [9.375, 7.833, 23.942], [5.756, 0.797, 20.243], [0.311, 7.834, 22.417], [5.562, 7.832, 22.422], [2.975, 6.082, 23.517], [2.974, 2.585, 23.52], [4.124, 7.832, 23.946], [7.144, 5.945, 19.816], [2.975, 9.582, 23.52], [6.967, 2.584, 21.939], [6.931, 0.834, 23.892], [1.874, 9.736, 19.772], [6.451, 9.994, 13.816], [4.709, 7.767, 17.875], [6.208, 7.557, 15.496], [8.491, 3.895, 12.54], [2.846, 1.13, 19.081], [1.699, 2.737, 12.367], [9.319, 6.118, 14.911], [5.348, 2.611, 18.301], [9.002, 10.339, 13.43], [5.067, 5.799, 13.681], [7.12, 2.467, 15.963], [7.532, 4.709, 15.019], [7.579, 2.049, 13.703], [0.854, 7.878, 20.239], [1.848, 5.524, 16.236], [8.93, 6.336, 18.885], [10.314, 4.066, 13.768], [7.34, 9.461, 16.101], [5.361, 7.829, 13.273], [4.128, 0.008, 14.726]]}, "structure_after_r2SCAN": {"cell_angstrom": [10.5, 10.5, 29.0], "elements": "O O O Si O Si Si Si O O O O O O Si O Si Si O O O O O O Si O Si O O Si Si Si O Si O O O Si Si O O O O O O O O Si O O O Si O Si O O O O O O Si O Si O Si O Si O Si O Si O O O O O O O Hf O O O O O O Hf Hf Hf O Hf O Hf O O Hf O O O O O O O O O O Hf O O Hf O O O O Hf O Hf Hf O O O O Hf O Hf O O Hf O O O Hf Hf O O Hf Hf Hf Hf O Hf Hf O O Hf O Gd O Dy O O Gd O O O Gd O O O Gd O O Dy Dy Dy", "tags": "10100011111111100111100011000101010111110011101110101110000000100111000011211211212212221111122212121121122211221111222221211221111121222221222111111111111111111111", "positions_angstrom": [[6.123, 7.587, 11.214], [4.009, 0.845, 5.649], [0.665, 0.408, 11.798], [4.506, 9.771, 5.764], [3.148, 3.468, 6.116], [2.521, 4.906, 6.713], [3.738, 5.038, 9.628], [8.588, 2.991, 9.092], [3.135, 0.776, 12.751], [0.104, 6.028, 10.582], [0.91, 9.494, 13.997], [8.778, 6.371, 12.364], [2.83, 6.016, 10.547], [3.429, 1.454, 15.969], [1.026, 3.038, 13.601], [4.399, 2.02, 8.009], [7.486, 9.611, 5.956], [3.861, 2.061, 9.601], [2.963, 3.764, 17.105], [2.587, 1.169, 10.114], [7.03, 2.426, 9.341], [7.993, 0.663, 5.814], [10.472, 0.589, 6.199], [8.596, 8.468, 5.541], [6.456, 1.075, 10.074], [7.843, 6.132, 9.945], [9.773, 7.464, 6.097], [3.448, 8.718, 5.053], [9.188, 4.302, 8.227], [2.076, 1.265, 11.656], [3.411, 1.947, 6.712], [9.125, 6.739, 10.793], [0.634, 7.739, 5.208], [0.108, 0.212, 13.309], [2.069, 1.305, 7.37], [1.161, 6.983, 14.433], [3.378, 8.514, 13.741], [7.59, 0.556, 12.87], [1.494, 6.896, 10.666], [9.079, 3.23, 10.604], [2.666, 6.396, 6.005], [0.243, 10.16, 8.594], [9.414, 8.263, 10.189], [3.395, 3.534, 10.016], [1.529, 7.759, 12.025], [9.349, 5.873, 6.024], [5.999, 10.133, 9.463], [1.797, 8.196, 13.546], [1.449, 7.99, 9.481], [8.902, 1.745, 8.092], [5.051, 1.653, 10.618], [9.834, 4.478, 6.738], [5.31, 5.284, 9.966], [3.46, 3.021, 15.724], [0.38, 1.614, 14.121], [1.863, 9.152, 6.893], [10.144, 7.732, 7.674], [6.03, 9.548, 5.183], [9.42, 3.087, 5.933], [0.948, 4.583, 6.887], [9.185, 1.55, 6.492], [3.348, 5.159, 8.07], [6.261, 6.601, 9.982], [7.209, 9.273, 7.518], [2.166, 7.961, 5.779], [7.459, 0.653, 11.282], [10.519, 8.595, 8.995], [4.164, 5.986, 16.384], [1.078, 0.036, 7.254], [4.611, 9.432, 7.362], [5.838, 8.989, 8.316], [5.655, 7.423, 8.705], [10.294, 5.12, 16.321], [1.432, 6.73, 17.664], [1.918, 4.496, 23.463], [5.954, 0.826, 15.821], [6.408, 9.687, 17.679], [4.357, 0.987, 23.513], [9.877, 0.815, 17.968], [6.368, 5.791, 17.655], [1.953, 2.749, 21.506], [4.127, 9.507, 16.315], [1.917, 0.996, 23.459], [7.17, 7.99, 23.464], [0.789, 0.979, 19.902], [5.795, 4.49, 21.99], [0.546, 4.492, 21.988], [8.463, 6.239, 23.088], [0.7, 4.587, 19.701], [7.133, 2.752, 19.303], [9.29, 8.068, 16.029], [2.128, 6.166, 19.467], [3.888, 9.4, 18.834], [4.36, 4.489, 23.514], [5.794, 0.988, 21.991], [9.607, 0.992, 23.515], [0.387, 2.634, 17.95], [1.955, 9.74, 21.505], [8.45, 1.165, 19.334], [9.61, 4.491, 23.513], [8.792, 0.758, 16.346], [8.43, 4.358, 19.708], [9.926, 2.744, 21.698], [0.862, 9.832, 17.744], [8.267, 3.173, 17.572], [8.461, 9.738, 23.089], [9.931, 9.744, 21.7], [4.678, 2.738, 21.7], [7.299, 9.871, 19.446], [3.964, 6.495, 18.957], [7.205, 6.241, 21.504], [9.929, 6.241, 21.694], [2.253, 3.51, 14.655], [4.634, 4.632, 18.168], [6.468, 7.945, 19.756], [9.76, 4.397, 18.118], [8.46, 2.741, 23.09], [4.679, 9.738, 21.697], [7.206, 9.735, 21.506], [7.169, 4.493, 23.46], [1.919, 7.989, 23.457], [4.676, 0.521, 17.552], [1.956, 6.237, 21.501], [5.803, 5.59, 15.157], [9.028, 9.343, 18.599], [4.68, 6.238, 21.697], [0.544, 0.994, 21.99], [3.188, 4.265, 19.559], [4.941, 3.598, 15.336], [5.925, 4.512, 19.865], [10.262, 7.994, 17.741], [1.912, 2.727, 19.304], [9.611, 7.989, 23.51], [5.979, 0.94, 19.822], [0.546, 7.99, 21.985], [5.798, 7.988, 21.99], [3.21, 6.238, 23.086], [3.209, 2.74, 23.089], [4.359, 7.988, 23.514], [7.355, 6.079, 19.398], [3.211, 9.737, 23.088], [7.203, 2.739, 21.507], [7.166, 0.989, 23.46], [2.086, 9.896, 19.367], [6.462, 10.053, 13.549], [4.96, 7.866, 17.548], [6.436, 7.559, 15.176], [8.49, 3.96, 12.465], [3.077, 1.251, 18.727], [1.638, 2.795, 12.129], [9.357, 6.273, 14.657], [5.61, 2.75, 17.891], [9.007, 10.339, 13.35], [5.05, 5.874, 13.471], [7.214, 2.57, 15.729], [7.605, 4.729, 14.691], [7.623, 2.075, 13.475], [1.067, 8.028, 19.83], [1.993, 5.606, 15.855], [9.133, 6.481, 18.514], [10.362, 4.163, 13.583], [7.526, 9.574, 15.706], [5.414, 7.896, 13.094], [4.242, 0.094, 14.43]]}, "notes_on_the_results": {"known_limit": "Where our DFT code holds a lanthanide's 4f shell in the core, it uses pslibrary's PAW files with an added f projector. That projector was set by agreement with VASP, so a repeat in VASP isn't wholly independent. "}, "run_times": ["melt and quench of 2 cells with the learned potential PET-MAD, 64 runs (164 atoms): 2,118 to 5,476 s each on 4 vCPUs (AMD EPYC, Intel Xeon).", "r²SCAN relaxation in VASP, 128 runs (164 atoms): 1,031 to 5,583 s each on 16 vCPUs (AMD EPYC, Intel Xeon).", "HSE06 single point in VASP, 4 runs (164 atoms): 1,487 to 2,239 s each on 16 vCPUs (AMD EPYC)."]}